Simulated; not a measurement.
{"formula": "Zn5Ga7", "space_group": "C2/m", "property": "orbital make-up of the electronic states", "method": {"name": "r²SCAN, with Löwdin's projections of the states", "program": "our DFT code", "known_error": "In our tests on 61 crystals, our DFT code and VASP agreed within 0.05 eV on a centre and 1 point on a share nine times in ten, but another choice of orbitals often changes a share by 10 to 60% of itself, and typically moves a centre by 0.1 eV, or by 0.3 for an early metal's d and 0.7 for a metal's p."}, "notes": ["Our DFT code projects the states on free atoms' orbitals, made orthogonal by Löwdin's method, and our own script averages over energy, so counts and shares are approximate.", "A shell's centre is the mean energy of the middle 80% of its filled states, over all its element's atoms, and its marks are the means around their 10% and 90% points. Its count includes its share of the bonds, so a formally empty shell has one too.", "In our tests against measurement (in arXiv:1505.05245 and arXiv:2007.11150), r²SCAN put the d states of Zn and Cd 1.6 to 3.2 eV too high.", "Energies are from the Fermi level, and states are counted down to −17 eV. A shell may have gaps between its marks, so its centre is a mean and needn't be a level. Weight in a distant band can pull a mark far out, and the centre too.", "Densities of states are of both spins, and are converged to about 5%, except beside narrow peaks and in dips. Those at the Fermi level are averaged over about 0.1 eV, so beside a steep edge they take in its tail.", "The rest of the states lies in shells that aren't named, such as most elements' outer s, or in no orbital, as between the atoms. Most metals' empty p shells aren't projected on, so their neighbours' counts and shares take in part of that weight."], "caution": "The crystal's structure or ground state is in some doubt; see the notes after the results.", "structure": {"cell": {"a": 12.637, "b": 2.669, "c": 12.277, "beta": 90.62}, "sites": [["Zn", "2a", 0, 0, 0], ["Zn", "4i", 0.0718, 0, 0.6802], ["Zn", "4i", 0.3156, 0, 0.9198], ["Ga", "2d", 0, 0.5, 0.5], ["Ga", "4i", 0.1206, 0, 0.2559], ["Ga", "4i", 0.2634, 0, 0.4063], ["Ga", "4i", 0.3706, 0, 0.1376]], "relaxed_in": "r²SCAN", "starting_structure": "a calculated one from the Alexandria database"}, "values": {"filled_shells": {"Zn 3d": {"electrons_per_atom": 10.0, "centre_eV": -7.89, "lower_mark_eV": -8.3, "upper_mark_eV": -7.4}, "Ga 4s": {"electrons_per_atom": 1.3, "centre_eV": -6.1, "lower_mark_eV": -10.0, "upper_mark_eV": -1.5}, "Ga 4p": {"electrons_per_atom": 2.3, "centre_eV": -3.92, "lower_mark_eV": -8.8, "upper_mark_eV": -0.7}}, "states_at_the_fermi_level_per_eV_per_atom": 0.31, "mean_states_per_eV_per_atom_in_ranges_from_the_fermi_level": {"−1.5 to 0 eV": 0.33, "−0.3 to 0 eV": 0.31, "0 to 0.3 eV": 0.32, "0 to 1.5 eV": 0.34}, "shares_at_the_fermi_level_percent": {"Ga 4p": 60, "Ga 4s": 17, "Zn 3d": 2, "the rest": 22}, "states_at_the_fermi_level_per_eV_per_atom_of_its_element": {"Zn 3d": 0.012, "Ga 4s": 0.09, "Ga 4p": 0.32}}, "ground_state": {"method": "r²SCAN", "program": "our DFT code", "energy_above_hull_meV_per_atom": 100, "magnetic_order": "none"}, "notes_on_the_results": {"notes": ["Within 1.5 eV of the Fermi level the density of states, per eV and atom and averaged over about 0.1 eV, is highest (0.36) at the upper end of that range. Within 1.5 eV of the Fermi level it is lowest (0.30) at −1.05 eV.", "The remaining notes are on the crystal's structure and ground state.", "The crystal's relaxation moved far from the starting structure."]}, "run_times": {"this_property": ["Our DFT code, r²SCAN single point with density of states (12 atoms, 588 k-points, 3,750-point k-mesh for the density of states): 2.3 min on 16 vCPUs (Intel Xeon)."]}}